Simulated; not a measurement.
{"formula": "DyCuSn", "space_group": "P6_3mc", "property": "Mössbauer parameters", "of": {"nucleus": "119Sn"}, "method": {"name": "r²SCAN", "program": "our DFT code", "known_error": "In our tests its isomer shifts missed 27 measured ones by 0.12 mm/s on average, and its splittings were typically a quarter off, and too large for tin(II)."}, "notes": ["The parameters are for atoms at rest. Velocities are for the γ ray of 23.87 keV. The splitting has the sign of eQVzz, for the excited level's tabulated quadrupole moment Q of −132 mb (Stone, IAEA, INDC(NDS)-0833, 2021).", "The isomer shift is against CaSnO₃ or SnO₂, from the density at the nucleus by a straight line that is fitted to the measured shifts of 27 sites. How well it ranks similar crystals hasn't been tested. Any hyperfine field from the 4f moments of Dy is left out.", "Spin–orbit coupling is left out, which can move the gradients at and beside Sn. In our tests it moved some heavy elements' by next to nothing, and Bi's in Bi₂Se₃ by over half.", "The remaining notes are on the crystal's structure and ground state.", "Dy is calculated as trivalent, with its 4f electrons held in the core, so their moment and levels are left out. Its PAW file is pslibrary's, regenerated with an added f projector that was set by agreement with VASP.", "The ground state's values with spin–orbit coupling are our DFT code's without it, plus the changes that VASP finds in r²SCAN, since our DFT code can't add it with our PAW files that hold 4f electrons in the core."], "structure": {"cell": {"a": 4.503, "c": 7.277}, "sites": [["Dy", "2a", 0, 0, 0], ["Cu", "2b", "1/3", "2/3", 0.1739], ["Sn", "2b", "1/3", "2/3", 0.7693]], "relaxed_in": "r²SCAN", "starting_structure": "a calculated one from the Materials Project"}, "values": {"sites": {"Sn": {"isomer_shift_mm_per_s": 1.66, "quadrupole_splitting_mm_per_s": -0.62, "Vzz_1e21_V_per_m2": 7.49, "asymmetry": 0, "Vzz_axis": "along c (towards a neighbouring Cu)"}}}, "ground_state": {"method": "r²SCAN", "program": "our DFT code", "energy_above_hull_meV_per_atom": 0, "magnetic_order_without_4f_moments": "none"}, "notes_on_the_results": {"notes": ["By Löwdin's projections, Sn's valence shell holds 1.36 s and 3.38 p electrons, of which the p orbital along the axis of Vzz holds 1.07 electrons, and the two across it 1.15 each on average. These counts move charge from anions to cations, so they compare only between sites with like neighbours, and to about 0.03 electron. In our tests an imbalance of under 0.2 electron followed the gradient poorly. In a few test crystals an s electron was worth about +3.6 mm/s of shift, and a p electron −0.4."]}, "run_times": {"this_property": ["Our DFT code, r²SCAN single point with electric field gradients, 2 runs (6 atoms): 27 s (1,764 k-points) and 43 s (3,564 k-points) on 4 vCPUs (AMD EPYC).", "Our DFT code, r²SCAN single point (6 atoms, 847 k-points): 20 s on 4 vCPUs (AMD EPYC).", "Together these used 6.0 vCPU-minutes."]}}